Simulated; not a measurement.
{"formula": "Zr5Te4", "space_group": "I4/m", "property": "phonon spectrum", "method": {"name": "harmonic phonons by finite displacements in r²SCAN", "program": "The DFT code for the forces and phonopy 4.13 for the interpolation, with our own scripts for the force constants and sums", "known_error": "In our tests on crystals that r²SCAN makes metals without moments, the entropy at 298 K was typically 2% from the measured one and at worst 13% too low (13 crystals), the highest optical frequency at Γ, without any longitudinal shift, typically 4% and at worst 14% (14), and the zone's boundary wasn't tested."}, "notes": ["The force constants are from frozen waves at 4 distinct wavevectors, on a superlattice that is at least 7 Å across.", "The electrons are smeared by 0.15 eV, which weakens any anomaly that comes from the Fermi surface.", "On a superlattice under 10 Å across the displacements may be off by 5% or more, since it has few of the long waves on which they rest.", "The sums over the modes are given whether or not the crystal survives to each temperature, and leave out anharmonicity, thermal expansion and the electrons' part.", "The k-points can move a metal's low modes far: in our tests a denser mesh raised one by half in one metal, and made a large imaginary one real in another.", "An instability that the Fermi surface causes between the calculated wavevectors could be missed, as could a weak one to a uniform strain.", "The Debye temperature is that of a Debye spectrum with the same mean frequency, and can lie far from the usual one, which rests on the sound waves.", "The dispersion's lines are in the reciprocal axes of the conventional cell, and run from Γ up to the wave that doubles the primitive cell. A point with * is interpolated, which is least sure for the lowest branches, and can make a real mode imaginary. On a superlattice under 10 Å across, a low mode with * can be off by half or more, as one was in our test of HfVGe.", "Wavevectors q are in the reciprocal axes of the conventional cell.", "The values leave out spin–orbit coupling."], "values": {"has_imaginary_modes": false, "highest_frequency_cm-1": 213, "optical_frequencies_at_gamma_cm-1": [74, 79, 95, 95, 112, 112, 122, 122, 123, 134, 149, 153, 153, 174, 175, 177, 177, 193, 198, 199, 204, 204, 209, 209], "frequencies_at_zone_boundary_cm-1": {"q = (1/2, 1/2, 0)": [35, 41, 55, 72, 82, 92, 99, 102, 106, 120, 120, 122, 134, 146, 149, 158, 174, 174, 174, 181, 191, 197, 199, 204, 206, 208, 211], "q = (0, 0, 1)": [52, 59, 68, 77, 77, 86, 86, 96, 114, 114, 119, 123, 135, 144, 151, 151, 174, 177, 180, 180, 194, 194, 197, 202, 206, 206, 213], "q = (1/2, 0, 1/2)": [64, 73, 84, 91, 92, 95, 105, 108, 109, 120, 122, 127, 137, 146, 157, 158, 165, 173, 176, 177, 179, 187, 197, 198, 200, 201, 208]}, "dispersion_cm-1": {"(ζ, 0, 0)": {"ζ = 0": [0, 0, 0, 74, 79, 95, 95, 112, 112, 122, 122, 123, 134, 149, 153, 153, 174, 175, 177, 177, 193, 198, 199, 204, 204, 209, 209], "ζ = 1/2*": [34, 38, 54, 72, 83, 90, 92, 99, 114, 121, 121, 123, 134, 141, 150, 163, 170, 175, 178, 179, 195, 195, 199, 203, 206, 208, 210], "ζ = 1": [52, 59, 68, 77, 77, 86, 86, 96, 114, 114, 119, 123, 135, 144, 151, 151, 174, 177, 180, 180, 194, 194, 197, 202, 206, 206, 213]}, "(ζ, ζ, 0)": {"ζ = 0": [0, 0, 0, 74, 79, 95, 95, 112, 112, 122, 122, 123, 134, 149, 153, 153, 174, 175, 177, 177, 193, 198, 199, 204, 204, 209, 209], "ζ = 1/4*": [20, 27, 42, 71, 83, 89, 97, 107, 111, 121, 121, 125, 134, 144, 152, 158, 173, 174, 176, 179, 193, 196, 199, 205, 206, 207, 210], "ζ = 1/2": [35, 41, 55, 72, 82, 92, 99, 102, 106, 120, 120, 122, 134, 146, 149, 158, 174, 174, 174, 181, 191, 197, 199, 204, 206, 208, 211]}, "(0, 0, ζ)": {"ζ = 0": [0, 0, 0, 74, 79, 95, 95, 112, 112, 122, 122, 123, 134, 149, 153, 153, 174, 175, 177, 177, 193, 198, 199, 204, 204, 209, 209], "ζ = 1/2*": [62, 82, 82, 87, 87, 99, 99, 106, 114, 114, 120, 134, 145, 146, 146, 159, 165, 173, 173, 180, 180, 187, 196, 196, 201, 201, 208], "ζ = 1": [52, 59, 68, 77, 77, 86, 86, 96, 114, 114, 119, 123, 135, 144, 151, 151, 174, 177, 180, 180, 194, 194, 197, 202, 206, 206, 213]}}, "density_of_states": {"bin_width_cm-1": 20, "percent_of_modes": [0, 1, 3, 8, 14, 10, 12, 11, 15, 13, 14]}, "mean_frequency_cm-1": 141, "mean_frequency_by_element_cm-1": {"Zr": 155, "Te": 124}, "debye_temperature_of_the_mean_frequency_K": 270, "widest_gap_cm-1": 0, "zero_point_energy_meV_per_atom": 26.2, "vibrational_free_energy_meV_per_atom": {"50 K": 26, "100 K": 21, "200 K": -1, "298 K": -34, "600 K": -179, "1000 K": -431}, "vibrational_entropy_J_per_K_mol_atoms": {"50 K": 4.1, "100 K": 13.3, "200 K": 27.6, "298 K": 36.9, "600 K": 54.0, "1000 K": 66.6}, "isochoric_heat_capacity_J_per_K_mol_atoms": {"50 K": 8.6, "100 K": 17.7, "200 K": 22.7, "298 K": 23.9, "600 K": 24.7, "1000 K": 24.8}, "isochoric_specific_heat_at_298_K_J_per_g_K": 0.223, "mean_on_site_force_constant_N_per_m": {"Zr": 140, "Te": 130}, "rms_displacement_along_one_axis_at_298_K_Å": {"Zr": 0.079, "Te": 0.081}, "rms_displacement_along_one_axis_at_0_K_Å": {"Zr": 0.037, "Te": 0.035}, "rms_displacement_by_axis_at_298_K_Å": {"Zr": {"c": 0.082, "perpendicular to c": 0.077}, "Te": {"c": 0.079, "perpendicular to c": 0.082}}}, "measured": ["Measured: standard entropy 330 J/(mol K) (298.15 K, adiabatic calorimetry)."], "structure": {"cell": {"a": 10.86, "c": 3.882}, "sites": [["Zr", "2a", 0, 0, 0], ["Zr", "8h", 0.3092, 0.3691, 0], ["Te", "8h", 0.0529, 0.2795, 0]], "relaxed_in": "r²SCAN", "starting_structure": "a measured one from the Crystallography Open Database"}, "ground_state": {"method": "r²SCAN", "program": "dft", "energy_above_hull_meV_per_atom": 0, "magnetic_order": "none"}, "notes_on_the_results": {"notes": ["The zone's boundary is listed only where a wave doubles the cell. The softest mode there has 53% of its kinetic energy on Te and 47% on Zr, and moves the atoms mostly perpendicular to c.", "The spectrum has no gap wider than 6 cm⁻¹."]}, "run_times": {"this_property": ["r²SCAN single point, 41 runs: from 15 s (9 atoms, 256 k-points) to 1.8 min (18 atoms, 128 k-points) on 16 vCPUs, summing to 25 min.", "phonopy, phonon spectrum and thermal properties from given force constants (9 atoms): 2 s on 4 vCPUs (AMD EPYC).", "phonopy, phonon density of states from given force constants (9 atoms): 1 s on 4 vCPUs (AMD EPYC).", "phonopy, phonon dispersion from given force constants (9 atoms): 1 s on 4 vCPUs (AMD EPYC).", "Together these used 6.8 vCPU-hours."]}}